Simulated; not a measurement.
{"formula": "HgCoF2", "space_group": "R-3m", "property": "relaxed structure and formation energy", "method": {"name": "r²SCAN+U+rVV10 (U = 2.3 eV on Co)", "program": "our DFT code", "known_error": "On oxides and halides with a U in our tests, it missed measured formation enthalpies by 0.03 eV per atom and volumes by 2% on average; but in 131 F-rich crystals, r²SCAN+rVV10, mostly without a U, made every volume smaller than the measured one, by 6% on average. Its competing phases and elements may have used any of our builds. Put on one zero, their energies agreed within 0.13 meV per atom in nine of ten, but about one magnetic run in fifty ended in another state."}, "notes": ["A learned potential took the relaxation's first steps, and DFT finished it. No distortion of lower symmetry was looked for, except any that an order of spins or orbitals brings, so the crystal may be unstable against one.", "The values with spin–orbit coupling rest on a further run, with no atom moved and the spins started along c. All the others leave it out. In our tests on six compounds, our DFT code and VASP differed by 0.01 eV per atom on average in the coupling's effect on the formation energy.", "The hull is built from a list of measured and predicted phases of these elements, in the same method. Most of those were relaxed by a learned potential and then loosely by DFT, which in a few left the potential's cell as it was.", "The energies of the metals with a U, and of O₂, F₂ and Cl₂, each have a shift that is fitted to measured formation enthalpies.", "In our tests on fluorides of Cr and Co, the method favoured the metal's higher valence by about 0.2 eV per metal atom, which bears on the energy above the hull.", "The states at the Fermi level are averaged over about 0.1 eV.", "The formation energy is relative to solid Hg, Co's fitted energy and F₂'s fitted energy.", "Our list of phases has no other structure of this formula, so none was compared.", "r²SCAN+U+rVV10 can choose the wrong magnetic order, or give one to a crystal that really has none."], "caution": "Some of these results are doubtful; see the notes after them.", "values": {"formation_energy_eV_per_atom": -1.612, "energy_above_hull_meV_per_atom": 144, "band_gap_eV": 0.0, "states_at_fermi_level_per_eV_per_atom": 0.11, "unenhanced_sommerfeld_coefficient_mJ_per_K2_per_mol_of_atoms": 0.26, "density_g_per_cm3": 7.08, "volume_Å3_per_atom": 17.46, "magnetic_order": "ferromagnetic", "kind_of_order_is_decided_in_this_method": false, "net_moment_μB_per_formula_unit": 3.0, "formation_energy_with_spin_orbit_eV_per_atom": -1.601, "band_gap_with_spin_orbit_eV": 0.0, "states_at_fermi_level_with_spin_orbit_per_eV_per_atom": 0.11, "dimensions_of_bonding": 3, "is_polar": false, "nearest_neighbours_Å": {"Co–F": 2.05, "Hg–F": 3.08}, "neighbours": {"Hg": "2 F at 3.08 Å and 6 Hg at 3.17 Å", "Co": "6 F at 2.05 Å [CoF₆ octahedron, angles 79 to 101°]", "F": "3 Co at 2.05 Å and 1 Hg at 3.08 Å"}, "shortest_distances_of_other_pairs_Å": {"Co–Co": 3.17}, "lowest_mixture_of_other_formulas": [{"formula": "CoF2", "space_group": "P4_2/mnm", "share_of_atoms": 0.75, "formation_energy_eV_per_atom": -2.341, "structure_is_from": "the Materials Project"}, {"formula": "Hg", "share_of_atoms": 0.25}], "energy_above_that_mixture_meV_per_atom": 144}, "structure": {"cell": {"a": 3.167, "c": 24.114}, "sites": [["Hg", "3a", 0, 0, 0], ["Co", "3b", 0, 0, 0.5], ["F", "6c", 0, 0, 0.1279]], "relaxed_in": "r²SCAN+U+rVV10 (U = 2.3 eV on Co)", "before_relaxation": {"source": "a calculated one from the Alexandria database", "space_group": "R-3m", "cell": {"a": 3.223, "c": 26.241}, "sites": [["Hg", "3a", 0, 0, 0], ["Co", "3b", 0, 0, 0.5], ["F", "6c", 0, 0, 0.1305]]}}, "notes_on_the_results": {"notes": ["In a separate calculation of its elastic constants at 0 K, a strain lowered the structure's energy, so it came out mechanically unstable. These values are for it undistorted.", "Through its 6 F, Co shares edges with 6 Co. That count leaves out Hg.", "The crystal's strongest bonds, judged by their lengths, formed layers before its relaxation, and now form a three-dimensional network. A bond that joins them, Hg–F, has shortened from 3.42 to 3.08 Å.", "The magnetic order is undecided, since the lowest states are too close to rank with confidence.", "The Co ions lie on a symmetry axis and, by a rough count from the net moment, may have their d level partly filled, and no run started from a Jahn–Teller distortion that alternates from ion to ion. So r²SCAN+U+rVV10 could have missed a gap that needs such a distortion, or an order of the orbitals or charges.", "Occupations of the d shells' natural orbitals, out of 1 for each spin, with U = 2.3 eV on Co: Co, majority 1.00 × 5 and minority 1.00 × 2, 0.09 × 2, 0.03.", "The electrons with a U may settle in several states, and this is the lowest that a search found in this cell.", "It has no gap, as the valence and conduction bands overlap, by at least 0.46 eV.", "With spin–orbit coupling it has no gap, as the valence and conduction bands, of both spins together, overlap by at least 0.48 eV. Without it there is none, as they overlap by at least 0.46 eV. The two overlaps come from different k-points, so a change in them needn't all be the coupling's.", "The crystal comes out as a metal with its U, which suits insulators: a U favours moments, and an order of charges or orbitals that would open a gap can be missed."]}, "run_times": {"relaxation_and_ground_state": ["The learned potential PET-OMat, first guess at the structure, which DFT may not use (4 atoms): 10 s on 4 vCPUs (AMD EPYC).", "Our DFT code, r²SCAN+U+rVV10 single point, 14 runs: from 5 s (4 atoms, 338 k-points, light settings) to 26 s (4 atoms, 1,600 k-points, spin-polarised, light settings) on 4 vCPUs, summing to 2.5 min.", "Our DFT code, r²SCAN+U+rVV10 single point, 5 runs (spin-polarised, light settings): from 6 s (8 atoms, 196 k-points) to 29 s (16 atoms, 400 k-points) on 16 vCPUs (Intel Xeon), summing to 61 s.", "Our DFT code, r²SCAN+U+rVV10 search for the lowest filling of the orbitals, 2 runs (4 atoms, 49 k-points, spin-polarised, light settings): 7 to 20 s each on 4 vCPUs (Intel Xeon).", "Our DFT code, r²SCAN+U+rVV10 relaxation (4 atoms, 338 k-points, spin-polarised, 7 steps): 24 s on 4 vCPUs (Intel Xeon).", "Our DFT code, r²SCAN+U+rVV10 relaxation, 5 runs (spin-polarised): from 12 s (4 atoms, 675 k-points, 6 steps) to 4.3 min (16 atoms, 1,568 k-points, 4 steps) on 16 vCPUs (Intel Xeon), summing to 6.8 min.", "Our DFT code, r²SCAN+U+rVV10 single point with band energies, 3 runs (4 atoms, 6,272 k-points, spin-polarised): from 23 s (bands at 18 k-points) to 32 s (bands at 1,141 k-points) on 16 vCPUs (Intel Xeon), summing to 85 s.", "Our DFT code, r²SCAN+U+rVV10 single point with density of states (4 atoms, 2,700 k-points, spin-polarised): 20 s on 16 vCPUs (Intel Xeon).", "Our DFT code, r²SCAN+U+rVV10+SOC single point with density of states (4 atoms, 2,700 k-points): 20 s on 16 vCPUs (AMD EPYC).", "Our DFT code, r²SCAN+U+rVV10+SOC single point with band energies (4 atoms, 2,700 k-points, bands at 13 k-points): 53 s on 16 vCPUs (Intel Xeon).", "Together these used 3.1 vCPU-hours."]}}